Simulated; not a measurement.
{"formula": "CaPd6Sn4", "space_group": "P-6m2", "property": "Mössbauer parameters", "of": {"nucleus": "119Sn"}, "method": {"name": "r²SCAN", "program": "dft", "known_error": "In our tests its isomer shifts missed 27 measured ones by 0.12 mm/s on average, and its splittings were typically a quarter off, and too large for tin(II)."}, "notes": ["The parameters are for atoms at rest. Velocities are for the γ ray of 23.87 keV. The splitting has the sign of eQVzz, for the excited level's tabulated quadrupole moment Q of −132 mb (Stone, IAEA, INDC(NDS)-0833, 2021). A site's number counts its element's sites in the structure's order.", "The isomer shift is against CaSnO₃ or SnO₂, from the density at the nucleus by a straight line that is fitted to the measured shifts of 27 sites. How well it ranks similar crystals hasn't been tested.", "Spin–orbit coupling is left out, which can move the gradients at and beside Sn. In our tests it moved some heavy elements' by next to nothing, and Bi's in Bi₂Se₃ by over half.", "Where the asymmetry is near 1, the signs and Vzz's axis say little."], "structure": {"cell": {"a": 7.689, "c": 4.132}, "sites": [["Ca", "1a", 0, 0, 0], ["Pd", "3j", 0.5366, 0.4634, 0], ["Pd", "3k", 0.2029, 0.7971, 0.5], ["Sn", "1c", "1/3", "2/3", 0], ["Sn", "3k", 0.8095, 0.1905, 0.5]], "relaxed_in": "r²SCAN", "starting_structure": "a calculated one from the Alexandria database"}, "values": {"sites": {"Sn1": {"isomer_shift_mm_per_s": 1.68, "quadrupole_splitting_mm_per_s": 0.39, "Vzz_1e21_V_per_m2": -4.69, "asymmetry": 0, "Vzz_axis": "along c"}, "Sn2": {"isomer_shift_mm_per_s": 1.79, "quadrupole_splitting_mm_per_s": -1.0, "Vzz_1e21_V_per_m2": 10.7, "asymmetry": 0.94, "Vzz_axis": "at right angles to c"}}, "mean_isomer_shift_mm_per_s": 1.76}, "ground_state": {"method": "r²SCAN", "program": "dft", "energy_above_hull_meV_per_atom": 6, "magnetic_order": "none"}, "notes_on_the_results": {"notes": ["By Löwdin's projections, Sn1's valence shell holds 1.42 s and 2.72 p electrons, of which the p orbital along the axis of Vzz holds 0.93 electrons, and the two across it 0.89 each on average; Sn2's valence shell holds 1.40 s and 2.80 p electrons, of which the p orbital along the axis of Vzz holds 0.86 electrons, and the two across it 0.97 each on average. These counts move charge from anions to cations, so they compare only between sites with like neighbours, and to about 0.03 electron. In our tests an imbalance of under 0.2 electron followed the gradient poorly. In a few test crystals an s electron was worth about +3.6 mm/s of shift, and a p electron −0.4."]}, "run_times": {"this_property": ["r²SCAN single point with electric field gradients (11 atoms, 1,296 k-points): 18 s on 16 vCPUs (AMD EPYC).", "r²SCAN single point with electric field gradients (11 atoms, 588 k-points): 31 s on 4 vCPUs (AMD EPYC).", "r²SCAN single point (11 atoms, 588 k-points): 43 s on 4 vCPUs (AMD EPYC).", "Together these used 9.7 vCPU-minutes."]}}